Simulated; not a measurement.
{"formula": "Au4Ge", "space_group": "Cmmm", "property": "relaxed structure and formation energy", "method": {"name": "r²SCAN", "program": "dft", "known_error": "On alloys and other crystals with few anions or none in our tests, it missed measured formation enthalpies by 0.05 eV per atom and volumes by 1.5% on average. Its competing phases and elements may have used any of our builds. Put on one zero, their energies agreed within 0.13 meV per atom in nine of ten, but about one magnetic run in fifty ended in another state."}, "notes": ["DFT took every step of the relaxation. No distortion of lower symmetry was looked for, except any that an order of spins or orbitals brings, so the crystal may be unstable against one.", "The values with spin–orbit coupling rest on a further run, with no atom moved. All the others leave it out.", "The hull is built from a list of measured and predicted phases of these elements, in the same method. Most of those were relaxed by a learned potential and then loosely by DFT, which in a few left the potential's cell as it was.", "In our tests the cohesive energies of 22 transition metals missed by 0.4 eV per atom on average, and a compound carries its elements' errors in proportion.", "The states at the Fermi level are averaged over about 0.1 eV.", "A label such as Au1 counts that element's sites, in the structure's order.", "The formation energy is relative to fcc Au and diamond Ge.", "Our list of phases has no other structure of this formula, so none was compared."], "values": {"formation_energy_eV_per_atom": 0.093, "energy_above_hull_meV_per_atom": 93, "cohesive_energy_eV_per_atom": 3.42, "band_gap_eV": 0.0, "states_at_fermi_level_per_eV_per_atom": 0.34, "unenhanced_sommerfeld_coefficient_mJ_per_K2_per_mol_of_atoms": 0.79, "density_g_per_cm3": 15.4, "volume_Å3_per_atom": 18.56, "magnetic_order": "none", "formation_energy_with_spin_orbit_eV_per_atom": 0.097, "band_gap_with_spin_orbit_eV": 0.0, "states_at_fermi_level_with_spin_orbit_per_eV_per_atom": 0.35, "dimensions_of_bonding": 3, "is_polar": false, "nearest_neighbours_Å": {"Au–Ge": 2.63}, "neighbours": {"Au1": "2 Ge at 2.63 Å (111° apart) and 9 Au at 2.92 to 3.07 Å", "Au2": "2 Ge at 2.63 Å (112° apart) and 9 Au (4 at 2.93, 1 at 2.95 and 4 at 3.07 Å)", "Ge": "8 Au at 2.63 Å [cube]"}, "lowest_mixture_of_other_formulas": [{"formula": "Au", "share_of_atoms": 0.8}, {"formula": "Ge", "share_of_atoms": 0.2}], "energy_above_that_mixture_meV_per_atom": 93, "lower_form_from_a_second_start": {"space_group": "Cmmm", "cell": {"a": 4.131, "b": 10.631, "c": 4.224}, "sites": [["Au", "4i", 0, 0.3459, 0], ["Au", "4j", 0, 0.1484, 0.5], ["Ge", "2a", 0, 0, 0]]}}, "structure": {"cell": {"a": 4.335, "b": 9.855, "c": 4.344}, "sites": [["Au", "4i", 0, 0.3495, 0], ["Au", "4j", 0, 0.1499, 0.5], ["Ge", "2a", 0, 0, 0]], "relaxed_in": "r²SCAN", "before_relaxation": {"source": "a calculated one from the Alexandria database", "space_group": "Cmmm", "cell": {"a": 4.432, "b": 9.705, "c": 4.497}, "sites": [["Au", "4i", 0, 0.3483, 0], ["Au", "4j", 0, 0.1499, 0.5], ["Ge", "2a", 0, 0, 0]]}}, "notes_on_the_results": {"notes": ["Started from a learned potential's guess instead, DFT relaxes the crystal into another form, with space group Cmmm and 18.55 Å³ per atom, which is 4 meV per atom lower.", "Neighbours in that form: Au1 has 2 Ge at 2.64 Å (103° apart) and 9 Au at 2.90 to 3.28 Å. Au2 has 2 Ge at 2.64 Å (106° apart) and 9 Au at 2.95 to 3.15 Å. Ge has 8 Au at 2.64 Å [cube].", "The other values and the later notes are of the crystal, and not of that form.", "No lower state came from starting with parallel spins."]}, "run_times": {"relaxation_and_ground_state": ["The learned potential PET-MAD, first guess at the structure, which DFT may not use (5 atoms): 11 s on 4 vCPUs (AMD EPYC).", "r²SCAN single point, 14 runs: from 5 s (5 atoms, 384 k-points, light settings) to 36 s (10 atoms, 160 k-points, spin-polarised, light settings) on 4 vCPUs, summing to 3.5 min.", "r²SCAN single point, 2 runs (10 atoms, 192 k-points, spin-polarised, light settings): 7 s each on 16 vCPUs (AMD EPYC).", "r²SCAN relaxation, 3 runs (5 atoms): from 7 s (144 k-points, 5 steps) to 34 s (400 k-points, 12 steps) on 4 vCPUs, summing to 75 s.", "r²SCAN relaxation, 2 runs (5 atoms, 900 k-points): 6 s (4 steps) and 13 s (6 steps) on 16 vCPUs.", "r²SCAN single point with band energies (5 atoms, 480 k-points, bands at 382 k-points): 22 s on 4 vCPUs (Intel Xeon).", "r²SCAN single point with density of states (5 atoms, 300 k-points, 2,400-point k-mesh for the density of states): 18 s on 4 vCPUs (Intel Xeon).", "r²SCAN+SOC single point with density of states (5 atoms, 300 k-points, 2,400-point k-mesh for the density of states): 16 s on 16 vCPUs (AMD EPYC).", "Together these used 35 vCPU-minutes."]}}